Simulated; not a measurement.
{"formula": "BaRhAl11", "space_group": "C2/m", "property": "Bader charges", "method": {"name": "r²SCAN, with Bader's analysis of the density", "program": "our DFT code", "known_error": "In our tests on over 100 crystals, our DFT code's and VASP's mean charges of an element differed by 0.01 e in the median, and by about 0.3 e at most, in perchlorates, where our DFT code's match a calculation with all the electrons."}, "notes": ["Sites are numbered by element in the order of the structure's list, and are given only where an element's atoms differ by 0.05 e or more.", "A Bader charge is not an oxidation state: in a salt it's usually smaller, and in an alloy it also counts how the atoms share the space.", "Our own script averages the atoms' charges, and gives any maximum of the density on a bond between two like atoms of a non-metal or metalloid to those atoms.", "Electrons between the atoms, as in an electride, count as an atom's unless the density has a maximum there."], "structure": {"cell": {"a": 5.2, "b": 12.895, "c": 7.364, "beta": 109.74}, "sites": [["Ba", "2a", 0, 0, 0], ["Rh", "2d", 0, 0.5, 0.5], ["Al", "2c", 0, 0, 0.5], ["Al", "4e", 0.25, 0.25, 0], ["Al", "8j", 0.1161, 0.3853, 0.2447], ["Al", "8j", 0.1817, 0.1755, 0.3609]], "relaxed_in": "r²SCAN", "starting_structure": "a calculated one from the Alexandria database"}, "values": {"mean_charges_e": {"Ba": 1.02, "Rh": -3.38, "Al": 0.21}, "charges_of_unlike_sites_e": {"Al1": 0.72, "Al2": -0.02, "Al3": 0.09, "Al4": 0.33}, "mean_basin_volumes_Å3": {"Ba": 24.2, "Rh": 30.4, "Al": 16.2}}, "ground_state": {"method": "r²SCAN", "program": "our DFT code", "energy_above_hull_meV_per_atom": 77, "magnetic_order": "none"}, "run_times": {"this_property": ["Our DFT code, r²SCAN single point with Bader charges (13 atoms, 384 k-points): 15 s on 16 vCPUs (AMD EPYC)."]}}